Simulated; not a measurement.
{"material": "amorphous Zr₀.₈Si₀.₂O₂ on Si", "family": "amorphous insulators on silicon, germanium and other cubic channels", "design": {"channel": "Si", "host": "Zr", "guest": "Si", "share": 0.2, "nitrogen": 0}, "what": "band alignment of amorphous Zr₀.₈Si₀.₂O₂ and Si(001), as the mean of 10 stacks", "method": "A stack is periodic, with two abrupt interfaces on Si(001), and has no native oxide, interlayer, hydrogen or fixed charge. The insulator has just enough extra anions to take the electrons of the faces' cut bonds. The insulator was melted and quenched between the faces by the learned potential PET-MAD, with every mass set to 25 u, under restraints that keep the channel whole, its back bonds free of anions, the anions apart and the film unpolarised. Then r²SCAN relaxed it for up to about eight steps at one k-point, with the channel's inner planes held, and lined up the two sides by the potentials at their atoms. The insulator's edges are medians over 6 cells of the glass alone, which PET-MAD quenched and r²SCAN relaxed. They are from PBE0 with 1/ε∞ of exact exchange, in one snapshot of PET-MAD's zero-point and 300 K vibrations. The channel's edges are HSE06's at r²SCAN's lattice, with the valence edge raised as spin–orbit coupling raises r²SCAN's. The code is our DFT code, but for the channel's lattice and spin–orbit shift and the glass's ε∞, which are VASP's. The optical permittivity is from r²SCAN in VASP.", "check_against_measurements": {"summary": "This method failed its check, against internal photoemission from one group on 12 channels and photoemission from seven groups on silicon. Between channels, a change in the insulator's conduction edge over the channel's valence edge was 0.68 eV off (root mean square), where 0.5 was allowed and predicting no change gives 0.70. A change of insulator was 0.69 eV off for electrons, against 0.64, and 0.87 for holes, against 0.92. Without silica, both were about twice as far off as predicting no change. Against internal photoemission, the conduction edges of insulators other than silica lay 0.5 eV too low on silicon, on average, and 0.5 eV too high on germanium. Barriers for holes were 0.7 eV too high on average, and Al₂O₃'s and HfO₂'s on silicon 0.9 to 2.3 eV too high. Nine of the alloy channels weren't compared, SiGe among them. The channel's gap, which the barrier for electrons subtracts, is unchecked, as are the density, the permittivity and the bonds.", "properties": {}}, "caveats": ["The potential feels no long-range field, and it sets where the ions near the interface end up, and so the interface's dipole. Melting eight pairs again in r²SCAN moved their mean barriers by up to 0.7 eV, and the standard errors leave that out.", "A stack has a gap if r²SCAN gives it over 0.3 eV at its one k-point. The others are averaged in, and the mean is unsound if they are the majority.", "By our own rule, a cell is partly crystallised if its cations' strongest Bragg peak is over half a perfect crystal's. Glassy ones have 0.15 to 0.4 of it, and some lie between.", "The hybrid's gaps of these glasses can miss those of real films by about 2 eV either way. Silica's is 9.9 eV against a measured 8.9 (Afanas'ev and Stesmans, 2000)."], "why_null": "On silicon, melts by this potential put the conduction edges of Al₂O₃, AlN and ZrO₂ 0.9 to 1.7 eV below those from internal photoemission, so such melts' barriers are left null where the cations are mostly Al or mostly Zr.", "against_photoemission": "This very pair wasn't compared. In the check's ZrO₂ on Si, the insulator's conduction edge over the channel's valence edge is 0.57 eV below the median of 3 series of measurements (whose values span 1.0 eV), and the barrier for holes is 0.30 eV above the median of 3 series of measurements (whose values span 0.6 eV). This design may miss by another amount.", "percent_of_stacks_with_a_gap": 100.0, "channel_gap_ev": 1.117, "values": {"electron_barrier_ev": null, "hole_barrier_ev": null, "insulator_gap_ev": 6.101, "density_g_cm3": 4.483, "optical_permittivity": 3.846}, "standard_errors_of_sampling": {"electron_barrier_ev": null, "hole_barrier_ev": null, "insulator_gap_ev": 0.053, "density_g_cm3": 0.054, "optical_permittivity": 0.056}, "standard_deviation_between_stacks_ev": 0.271, "with_the_glass_edges_from": {"r2scan": {"electron_barrier_ev": null, "hole_barrier_ev": null}, "hse06": {"electron_barrier_ev": null, "hole_barrier_ev": null}, "dielectric_dependent_pbe0_at_rest": {"electron_barrier_ev": null, "hole_barrier_ev": null}}, "partly_crystallised_but_counted_with_the_rest": {"stacks": "0 of 10", "cells_of_the_glass": "0 of 6"}, "definitions": "The barrier for holes is the channel's valence edge less the insulator's, and that for electrons is the insulator's conduction edge less the channel's. By our own rule, the glass's valence edge passes over one filled level for every 20 anions, which in oxides usually puts it 0.2 to 0.7 eV under the highest, and with nitrogen can put it further. Its conduction edge passes over up to as many empty levels that are spread over fewer than ten atoms.", "run_times": ["r²SCAN and HSE06 on the channel's crystal in our DFT code (8 atoms): 26 s on 16 vCPUs (Intel Xeon).", "melt, quench and vibrations of the glass with PET-MAD, 6 runs (105 atoms): 1,976 to 2,163 s each on 4 vCPUs (AMD EPYC).", "r²SCAN relaxation of the glass in our DFT code, 6 runs (105 atoms): 172 to 545 s each on 16 vCPUs (AMD EPYC, Intel Xeon).", "levels of the glass in our DFT code, once with HSE06 and twice with dielectric-dependent PBE0, 6 runs (105 atoms): 219 to 463 s each on 16 vCPUs (AMD EPYC, Intel Xeon).", "melt and quench of the insulator on the channel with PET-MAD, 10 runs (224 atoms): 562 to 1,239 s each on 16 vCPUs (AMD EPYC, Intel Xeon).", "r²SCAN relaxation of the stack in our DFT code, 10 runs (224 atoms): 140 to 403 s each on 16 vCPUs (AMD EPYC, Intel Xeon)."]}